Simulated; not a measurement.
{"material": "amorphous Hf₀.₈Sc₀.₂O₁.₉ on 4H-SiC", "family": "amorphous insulators on GaN and silicon carbide", "design": {"channel": "4H-SiC", "host": "Hf", "guest": "Sc", "share": 0.2, "nitrogen": 0}, "what": "one cell of amorphous Hf₀.₈Sc₀.₂O₁.₉", "formula": "Hf24Sc6O57", "method": "Quenched from the melt with the learned potential PET-MAD, which also gave the vibrations, and relaxed with its cell in r²SCAN (our DFT code). The gap with vibrations is from one snapshot, so its difference from the gap at rest is noisy. A gap is at Γ. It passes over one filled level for every 20 anions, and up to as many empty ones that are spread over fewer than ten atoms. The optical permittivity is from r²SCAN in VASP.", "check_against_measurements": {"summary": "Barriers for holes were compared with 18 photoemission values from three groups, mostly of simple oxides on GaN. A change of insulator within one group's values was 0.63 eV off, against 1.03 eV for predicting no change, but among the metal oxides alone it was hardly better than predicting no change. Barriers for electrons failed the same check (1.6 eV off, no better than no change), and oxynitrides, the interface's own dipole and the other properties are unchecked.", "properties": {"barrier for holes": {"bar": "missed, with an error in a change of 0.63 eV, where 0.5 was allowed and predicting no change gives 1.03", "least_change_taken_as_resolved": "0.65 eV"}}, "failed": {"barrier for electrons": "an error in a change of 1.63 eV, against a bar of 0.50 and 1.60 for predicting no change"}}, "known_limit": "Against 12 measured cases on GaN and SiC, ten of this method's conduction edges were within about 0.8 eV, as often high as low. MgO's was about 3 eV too low, and that of an oxide of Al and Ti 1.5 eV too high. So a change in the barrier for electrons between insulators was no better than predicting none.", "caveats": ["By our own rule, a cell is partly crystallised if its cations' strongest Bragg peak is over half a perfect crystal's. Glassy ones have 0.15 to 0.4 of it, and some lie between.", "The hybrid's gaps of these glasses can miss those of real films by about 2 eV either way. Silica's is 9.9 eV against a measured 8.9 (Afanas'ev and Stesmans, 2000), and MgO's barriers on GaN are 2.3 eV for holes and 0.1 for electrons, against a measured 1.2 and 2.8 (Supardan and colleagues, 2019)."], "quench_ps": 14.4, "partly_crystallised": false, "density_g_cm3": 7.667, "optical_permittivity_zz": 3.935, "gap_ev": {"r2scan": 4.83, "hse06": 5.793, "dielectric_dependent_pbe0": 6.593, "dielectric_dependent_pbe0_with_vibrations": 6.184}, "cations": {"Hf": {"anions_around": 6.167, "median_bond_angstrom": 2.094}, "Sc": {"anions_around": 6.0, "median_bond_angstrom": 2.097}}, "largest_force_left_ev_angstrom": 0.024, "structure_from_learned_potential": {"lattice_angstrom": [[10.585, 0.0, 0.0], [0.0, 10.585, 0.0], [0.0, 0.0, 10.585]], "sites_fractional": [["O", 0.1344, 0.5921, 0.3836], ["O", 0.23, 0.9168, 0.5961], ["Hf", 0.7747, 0.7876, 0.413], ["O", 0.7333, 0.8752, 0.576], ["Hf", 0.9287, 0.2558, 0.8994], ["O", 0.9621, 0.4804, 0.2001], ["Hf", 0.6332, 0.2866, 0.7063], ["O", 0.5053, 0.4414, 0.3464], ["O", 0.7476, 0.9579, 0.3393], ["Hf", 0.2552, 0.2066, 0.0797], ["O", 0.3848, 0.5908, 0.1422], ["O", 0.4619, 0.1933, 0.4105], ["Hf", 0.3799, 0.0221, 0.7144], ["O", 0.4833, 0.9586, 0.8499], ["Hf", 0.7099, 0.7206, 0.698], ["O", 0.9871, 0.0782, 0.8418], ["O", 0.891, 0.2088, 0.2951], ["O", 0.3226, 0.3469, 0.1896], ["O", 0.957, 0.9429, 0.1367], ["O", 0.5016, 0.4262, 0.6077], ["O", 0.7358, 0.3787, 0.5795], ["O", 0.9507, 0.1419, 0.592], ["O", 0.3256, 0.2422, 0.9149], ["O", 0.8387, 0.1991, 0.0559], ["O", 0.4325, 0.8191, 0.0674], ["Hf", 0.2207, 0.3895, 0.8682], ["Hf", 0.5875, 0.0508, 0.4217], ["Sc", 0.0759, 0.9332, 0.9718], ["Hf", 0.1504, 0.7822, 0.7176], ["O", 0.6808, 0.9629, 0.072], ["O", 0.801, 0.6326, 0.5334], ["O", 0.095, 0.2784, 0.9991], ["Hf", 0.0969, 0.0585, 0.6763], ["O", 0.1723, 0.7854, 0.0951], ["O", 0.6423, 0.3972, 0.1188], ["O", 0.9934, 0.4156, 0.4969], ["Sc", 0.8614, 0.2686, 0.4749], ["Hf", 0.8179, 0.0179, 0.686], ["Sc", 0.3109, 0.5044, 0.3057], ["O", 0.7785, 0.4309, 0.3542], ["Hf", 0.508, 0.2859, 0.2332], ["Hf", 0.2885, 0.6653, 0.998], ["O", 0.6517, 0.1644, 0.2648], ["O", 0.2015, 0.9621, 0.8202], ["O", 0.0535, 0.6163, 0.6869], ["O", 0.4832, 0.1783, 0.6847], ["O", 0.5684, 0.6771, 0.8317], ["O", 0.3706, 0.5118, 0.8961], ["Hf", 0.1518, 0.5037, 0.5552], ["O", 0.2599, 0.3892, 0.4482], ["O", 0.8011, 0.6129, 0.8265], ["Hf", 0.632, 0.5084, 0.4755], ["O", 0.2468, 0.1657, 0.6466], ["O", 0.0298, 0.3906, 0.793], ["Hf", 0.943, 0.5484, 0.3669], ["O", 0.142, 0.5399, 0.9698], ["O", 0.7736, 0.1857, 0.7896], ["O", 0.4869, 0.8913, 0.3155], ["O", 0.985, 0.9006, 0.6593], ["O", 0.7382, 0.8811, 0.8115], ["O", 0.5602, 0.6574, 0.5933], ["O", 0.9366, 0.7434, 0.3328], ["O", 0.4683, 0.9501, 0.5547], ["Hf", 0.5985, 0.8533, 0.95], ["O", 0.2739, 0.4349, 0.6902], ["Sc", 0.3706, 0.288, 0.5577], ["O", 0.3964, 0.6685, 0.3667], ["Hf", 0.6753, 0.5227, 0.962], ["O", 0.3086, 0.7286, 0.8172], ["Sc", 0.3475, 0.9522, 0.1765], ["O", 0.6424, 0.6829, 0.0686], ["O", 0.233, 0.8976, 0.3324], ["O", 0.2827, 0.6703, 0.5909], ["O", 0.7066, 0.1238, 0.5529], ["Hf", 0.8033, 0.0529, 0.1786], ["Hf", 0.5142, 0.7111, 0.2157], ["Sc", 0.0764, 0.8392, 0.2421], ["Hf", 0.8263, 0.3534, 0.1783], ["O", 0.0418, 0.7607, 0.8812], ["Hf", 0.9824, 0.5716, 0.8618], ["O", 0.4169, 0.1241, 0.1553], ["O", 0.1912, 0.0305, 0.0952], ["O", 0.8541, 0.4375, 0.9771], ["O", 0.6025, 0.4062, 0.8422], ["Hf", 0.3495, 0.8244, 0.4623], ["O", 0.6572, 0.6664, 0.3365], ["Hf", 0.4203, 0.5839, 0.7208]]}, "structure_after_r2scan": {"lattice_angstrom": [[10.613, -0.263, 0.2], [-0.263, 10.459, -0.107], [0.2, -0.107, 10.675]], "sites_fractional": [["O", 0.1424, 0.5908, 0.3955], ["O", 0.23, 0.918, 0.5971], ["Hf", 0.782, 0.7892, 0.4108], ["O", 0.743, 0.8735, 0.577], ["Hf", 0.9275, 0.2502, 0.9008], ["O", 0.9749, 0.4781, 0.2059], ["Hf", 0.6352, 0.2893, 0.7069], ["O", 0.5025, 0.4375, 0.3528], ["O", 0.743, 0.9568, 0.3404], ["Hf", 0.255, 0.206, 0.0783], ["O", 0.3774, 0.5951, 0.1472], ["O", 0.4566, 0.1859, 0.4094], ["Hf", 0.3785, 0.0239, 0.7172], ["O", 0.4849, 0.9678, 0.847], ["Hf", 0.7194, 0.7192, 0.6995], ["O", 0.9786, 0.0751, 0.8333], ["O", 0.8902, 0.2096, 0.2932], ["O", 0.3232, 0.3424, 0.1935], ["O", 0.9476, 0.9455, 0.1283], ["O", 0.5047, 0.4282, 0.6148], ["O", 0.7341, 0.3795, 0.5738], ["O", 0.9564, 0.1343, 0.5829], ["O", 0.3269, 0.244, 0.9131], ["O", 0.8325, 0.1975, 0.0568], ["O", 0.4291, 0.8197, 0.0653], ["Hf", 0.2212, 0.3867, 0.8666], ["Hf", 0.5852, 0.0513, 0.4236], ["Sc", 0.0702, 0.9328, 0.9689], ["Hf", 0.1508, 0.7807, 0.72], ["O", 0.672, 0.9547, 0.0767], ["O", 0.8066, 0.6332, 0.5246], ["O", 0.0955, 0.2682, 0.9961], ["Hf", 0.096, 0.0552, 0.6717], ["O", 0.1655, 0.7854, 0.0905], ["O", 0.6453, 0.3936, 0.1249], ["O", 0.9888, 0.414, 0.4976], ["Sc", 0.8605, 0.2622, 0.4748], ["Hf", 0.8181, 0.0214, 0.6852], ["Sc", 0.3129, 0.5008, 0.3108], ["O", 0.7798, 0.4364, 0.3517], ["Hf", 0.5074, 0.2806, 0.2354], ["Hf", 0.2884, 0.6656, 0.0015], ["O", 0.6502, 0.1644, 0.2665], ["O", 0.1979, 0.9679, 0.8209], ["O", 0.0519, 0.6116, 0.6896], ["O", 0.4852, 0.1789, 0.6757], ["O", 0.5656, 0.6895, 0.8236], ["O", 0.3716, 0.5161, 0.8942], ["Hf", 0.1496, 0.4965, 0.5597], ["O", 0.2574, 0.3823, 0.4528], ["O", 0.7999, 0.6079, 0.8272], ["Hf", 0.6338, 0.5088, 0.4742], ["O", 0.2499, 0.1688, 0.6542], ["O", 0.0303, 0.3844, 0.7936], ["Hf", 0.9522, 0.5523, 0.3712], ["O", 0.1396, 0.5386, 0.9651], ["O", 0.7742, 0.1916, 0.7862], ["O", 0.4833, 0.8984, 0.311], ["O", 0.9878, 0.8906, 0.6593], ["O", 0.7421, 0.8842, 0.8123], ["O", 0.5697, 0.6577, 0.5926], ["O", 0.947, 0.7487, 0.3305], ["O", 0.468, 0.9454, 0.5557], ["Hf", 0.5907, 0.8568, 0.9411], ["O", 0.2731, 0.4393, 0.6907], ["Sc", 0.3732, 0.2906, 0.5569], ["O", 0.4028, 0.6684, 0.3699], ["Hf", 0.6796, 0.5144, 0.9711], ["O", 0.3045, 0.7333, 0.821], ["Sc", 0.3495, 0.9544, 0.1769], ["O", 0.6343, 0.6797, 0.0616], ["O", 0.2333, 0.8967, 0.3321], ["O", 0.2853, 0.6738, 0.5933], ["O", 0.7092, 0.1238, 0.553], ["Hf", 0.7965, 0.0497, 0.1769], ["Hf", 0.5163, 0.7175, 0.2144], ["Sc", 0.0769, 0.8619, 0.233], ["Hf", 0.8303, 0.3542, 0.1827], ["O", 0.0351, 0.7602, 0.8831], ["Hf", 0.9803, 0.5673, 0.8649], ["O", 0.4191, 0.1271, 0.1405], ["O", 0.1858, 0.0269, 0.1093], ["O", 0.8582, 0.4393, 0.9835], ["O", 0.6031, 0.402, 0.8499], ["Hf", 0.3442, 0.8247, 0.459], ["O", 0.6567, 0.6728, 0.333], ["Hf", 0.419, 0.5935, 0.7181]]}, "run_times": ["r²SCAN and HSE06 on the channel's crystal in our DFT code (8 atoms): 8 s on 16 vCPUs (Intel Xeon).", "melt, quench and vibrations of the glass with PET-MAD, 6 runs (87 atoms): 2,039 to 2,196 s each on 4 vCPUs (AMD EPYC).", "r²SCAN relaxation of the glass in our DFT code, 6 runs (87 atoms): 123 to 295 s each on 16 vCPUs (AMD EPYC, Intel Xeon).", "levels of the glass in our DFT code, once with HSE06 and twice with dielectric-dependent PBE0, 6 runs (87 atoms): 292 to 955 s each on 16 vCPUs (AMD EPYC, Intel Xeon).", "melt and quench of the insulator on the channel with PET-MAD, 10 runs (267 atoms): 699 to 1,889 s each on 16 vCPUs (AMD EPYC, Intel Xeon).", "r²SCAN relaxation of the stack in our DFT code, 10 runs (363 atoms): 223 to 394 s each on 16 vCPUs (AMD EPYC, Intel Xeon)."]}